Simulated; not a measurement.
{"formula": "AgCu2SbS4", "space_group": "I-42m", "property": "point defect", "of": {"defect": "Si on Sb's site"}, "method": {"name": "HSE06 supercell at one k-point, with the atoms held where r²SCAN left them after a search in PBEsol, and corrected for its size", "program": "VASP 6.6.1, with our DFT code for the band gap and the permittivities, our DFT code for the step to the valence-band top, and pydefect 0.10.1 for the correction", "known_error": "Only two deep acceptors' levels were checked, which were 0.06 and 0.13 eV deeper than measured; those tests had no host whose gap r²SCAN closes. Any check of this hybrid's levels against measurement, here or in the notes, used r²SCAN's step from the supercell's highest filled level to the valence-band top. None was repeated with the hybrid's own step, which is used here. That step is calculated in our DFT code, and is taken to be the same in VASP."}, "notes": ["Charges from +1 to −1 were calculated, in a supercell of 48 atoms whose images lie 10.3 Å apart. There, at one mean-value k-point, away from Γ, VASP relaxed eight defect structures with PBEsol, and then, with r²SCAN, the best at each charge that the defect held. A relaxation stops, often at its first step in the second functional, once it is predicted to gain under 4 meV more in the first or 8 meV in the second, and that gain is counted. One that runs out of steps may have up to 50 meV left. The size correction (after Kumagai and Oba) uses a static permittivity of 14.9 to 19.5 by axis, from our DFT code's perturbation theory with r²SCAN. That functional gives this crystal next to no gap, so the permittivity is a rough one, from a coarse k-mesh that avoids the points of high symmetry.", "Only the nearest neighbours are listed, so longer bonds may be left out.", "The values leave out spin–orbit coupling.", "The remaining notes are on the crystal's structure and ground state.", "r²SCAN puts Cu's and Ag's filled d levels too high, so such a compound's gap is typically 0.6 to 1.1 eV too narrow, and can close."], "caution": "Some of these results are doubtful; see the notes after them.", "values": {"host_band_gap_eV": 0.71, "stable_charges": [0, -1], "further_charges_may_be_stable": true, "transition_levels": [{"charges": "0/-1", "above_valence_band_eV": null, "below_conduction_band_eV": null}]}, "structure": {"cell": {"a": 5.579, "c": 10.71}, "sites": [["Ag", "2a", 0, 0, 0], ["Cu", "4d", 0, 0.5, 0.25], ["Sb", "2b", 0, 0, 0.5], ["S", "8i", 0.2402, 0.2402, 0.3603]], "relaxed_in": "r²SCAN", "starting_structure": "a calculated one from the Alexandria database"}, "ground_state": {"method": "r²SCAN", "program": "our DFT code", "energy_above_hull_meV_per_atom": 18, "magnetic_order": "none"}, "notes_on_the_results": {"notes": ["VASP then ran HSE06 on two of the defect's structures and on the perfect cell, with the atoms held. Those are the states that were stable in r²SCAN or might become so, and the hybrid hasn't tested any other charge. The valence-band top is the perfect cell's highest level, moved by HSE06's own step from its k-point to the true top, and the gap of 0.7 eV is HSE06's by our DFT code. The step from the perfect cell's highest filled level to the valence-band top is 0.28 eV, by two HSE06 runs in our DFT code on r²SCAN's structures: the perfect supercell at its one k-point, and the crystal's own cell on a k-mesh. Having only one k-point shifts that level, usually downwards through the exact exchange, and counting the step from it cancels that error.", "As the Fermi level rises through the gap, the defect's charge goes from 0 to −1. (0/−1) isn't settled: at a charge of 0, not every starting structure settled in the search for a distortion that traps its hole. It isn't known whether the defect can turn positive.", "Counting from the valence-band top, the study from r²SCAN's energies, in the same gap, has (0/−1) not settled.", "At a charge of −1, it has 4 S at 2.16 Å, where Sb had 4 S at 2.41 Å.", "In HSE06 some of the charge is in a band at a charge of 0, so that state is left out.", "These further numbers aren't settled. A state at a charge of 0 isn't counted, since some of the charge is in a band. If it is counted, then by HSE06's own states, at 0 and −1, (0/−1) lies 0.08 eV inside the valence band. The energy of so spread a hole depends on the cell. At its one k-point, the perfect crystal's highest filled level lies 0.28 eV below the valence-band top, and the hole gains up to 0.13 eV by exchange with itself."]}, "run_times": {"this_property": ["Our DFT code, r²SCAN single point (8 atoms, 75 k-points): 9 s on 4 vCPUs (AMD EPYC).", "Our DFT code, HSE06 single point with band energies, 2 runs (8 atoms, 5×5×5 k-mesh): 37 s (bands at 2 k-points) and 1.8 min (bands at 3 k-points) on 16 vCPUs (AMD EPYC).", "Our DFT code, HSE06 single point (8 atoms, 5×5×5 k-mesh): 39 s on 16 vCPUs (AMD EPYC).", "Our DFT code, r²SCAN single point with band energies (8 atoms, 147 k-points, bands at 4 k-points): 6 s on 4 vCPUs (AMD EPYC 9R45).", "Our DFT code, r²SCAN DFPT permittivity and Born charges with their ground state (8 atoms, 75 k-points): 9.4 min on 4 vCPUs (Intel Xeon 6975P-C).", "Our DFT code, r²SCAN DFPT Γ-point phonons with their ground state (8 atoms, 75 k-points): 47 min on 4 vCPUs (Intel Xeon Platinum 8259CL).", "pydefect, finite-size charge corrections, 8 runs: 2 to 3 s each on 4 vCPUs, summing to 17 s.", "Our DFT code, HSE06 single point of the perfect supercell for the step to the valence-band top (48 atoms, 1 k-point): 11 s on 16 vCPUs (Intel Xeon).", "Our DFT code, HSE06 single point with band edges for the step to the valence-band top (8 atoms, 125 k-points): 12 s on 16 vCPUs (Intel Xeon).", "Its runs, timed or not, include those on the perfect crystal, and the semilocal search for the defect's structures."]}}